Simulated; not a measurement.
{"property": "capture of carriers at a defect's level", "host": "fluorite CaF₂", "formula": "CaF2", "space_group": "Fm-3m", "defect": "La on a site of Ca", "symbol": "La_Ca", "level": "(0/-1)", "method": "Every value is calculated by DFT, and not measured, in our plane-wave PAW DFT code. Each is under its method's name: the screened hybrid HSE06; DD-r²SCAN, which is r²SCAN with a share of 1/ε∞ = 0.456 of unscreened exact exchange; the middle-range hybrid HISS; or plain r²SCAN, whose gap is too narrow. The cell has 120 sites, on r²SCAN's lattice, with one mean-value k-point and smooth cutoffs centred on 510 eV (HSE06 and HISS) and 570 eV (DD-r²SCAN and r²SCAN). Each charge's start came from a search of many sites, shapes and spins in r²SCAN and HSE06, on an earlier build. HSE06 relaxed those starts. To find two states that a downhill path joins, one charge's structure is then given the other charge and relaxed. Each method relaxed both states at those spins, and followed each along the line through the minima, with closed shells kept unpolarised. Lower electronic states were searched for at both minima's structures, and not at the other points. The points take a looser SCF tolerance than the default, which moved a test's energy by under 0.2 meV. Where the carrier leaves its orbital on the defect, the difference of the two curves is extended as a straight line. Levels have Kumagai and Oba's correction (Phys. Rev. B 89, 195205), and count from that method's own band edges. The ions beyond the cell are added, as a second vibration that a point charge displaces, to the relaxation energies, Huang–Rhys factors, light, barriers and cross-sections. Cross-sections follow Alkauskas, Yan and Van de Walle (Phys. Rev. B 90, 075202), on each method's anharmonic curves. All take HSE06's electron–phonon coupling with the bands within 26 meV of the edge, uncorrected for the cell's charge, and a point charge's Sommerfeld factor at HSE06's harmonic mean mass. That analysis is by our own code. There is no spin–orbit coupling, dispersion term, vibrational entropy or narrowing of the gap by vibrations.", "lab_check": {"result": "This kind missed most of the marks that were set before it was compared with measurements. Only its levels passed. The figures are HSE06's, mostly for Si, Ge and GaN, and no gate oxide or silicon nitride was checked.", "levels": "Passed in HSE06 and DD-r²SCAN, and missed in the other two. 55 of 57 were found, and missed by 0.13 eV on average (10% of the gap), and by up to 0.67. DD-r²SCAN's missed by 0.13, HISS's by 0.18 and r²SCAN's by 0.28. Differences within a host missed by 0.14 eV, which is 90% of their mean size, though those over 0.2 eV had the right sign in 93% of pairs. The only three in oxides (Ga₂O₃ and ZnO) were all about 0.4 eV too shallow (34 to 71% of their depth). HSE06's gaps of GaN and AlN are 8% too narrow, and the other hybrids' 5 to 16% too wide. Oxides' gaps may be further off.", "relaxation_energies": "Missed. 20 were too large by 0.17 eV on average (53% of the measured mean), as an offset and not a factor, and the other hybrids' were larger still. In GaN about 0.07 eV of that comes from how the measured ones are defined. Changes within a host were good to 28%, and those over 0.1 eV had the right sign in 96% of pairs. Ten phonon energies were 37% too low, largely as they leave out the ions beyond the cell.", "light": "Missed. All 16 energies were too low, by 0.45 eV on average (17%; DD-r²SCAN's missed by 12% and HISS's by 11%) and by up to 1.3 in ZnO, though changes over 0.2 eV within a host all had the right sign. Ten widths in GaN were within 11% on average, but their order was unreliable.", "cross_sections": "Missed badly. 30 of 44 got a value. The 16 that release under three times their relaxation energy were off by a median factor of 10, and by up to 10⁵. The other 14 were off by a median factor of about 6,000, and by up to 10¹⁰ or more, nearly all too low, as were all 7 at attractive centres.", "barriers": "Missed. The cross-sections' own had a value for only 11, which missed by 0.02 eV on average, or as much as their size. Of the 16 classical barriers on the curves, 8 were under 0.1 eV, and the rest were 0.12 to 2.3 eV. So a high barrier or a small cross-section here doesn't show that the real capture is slow."}, "known_error": "A random sample, of 69 levels of 25 defects, was repeated in HSE06 in a cell about twice as large, at one k-point. In gaps over 2 eV the levels moved by 0.3% of the gap on average, the relaxation energies by 1.5% of their mean and the barriers by 5% of theirs. In narrower gaps those were 1.3%, 7% and 27%, the last mostly in a few cases. Cross-sections typically moved under twofold, but at worst by over 10⁵ (in Ge). By the later, fuller set of those repeats, about one in nine distances between the minima, and one in seven Huang–Rhys factors, moved by 10% or more. Searching 26 crossings in all coordinates changed their barriers by about 20% of their mean, and lowered 5 by over 0.1 eV. In a small cell, VASP's HSE06 repeated 172 sums of the two relaxation energies to 0.3% of their mean in the wider gaps, and to 0.5% in the narrower. In one more it ended in another electronic state, and was 55% higher. A barrier that rests on an extended curve is rough. Searching 61 defects again, with three times the random moves, found a lower state at 7 of their 183 stable charges (4%).", "definitions": "Q is the mass-weighted distance along the straight line from the higher charge's minimum (x = 0) to the lower's (x = 1). A charge's relaxation energy is its energy at the other's structure above its own minimum. Its phonon energy is from the cell's curvature along Q about that minimum, and its Huang–Rhys factor counts the phonons in its relaxation. A barrier on the curves is the least classical energy at which the two states meet, with the carrier at its band's edge. Tunnelling or a crossing off the line can make a real activation energy far lower, and a repulsive centre's field adds to it. Marcus's is (released − λ)²/4λ, for the mean relaxation energy λ, where the two are within twofold. A capture is inverted if it releases more than the final charge's relaxation energy. Light's energies are vertical ones, between the level and that band's edge. They're given where they lie in the gap and both charges keep the carrier on the defect, and don't show that it glows. A width is at half height, for a Gaussian. It takes one vibration along the line for all those in the cell, and so is narrower than they would give wherever soft and stiff ones both take part. A cross-section is for direct capture by many phonons alone, into one final structure, and is the coefficient over √(3kT/m), with the density-of-states mass. It leaves out capture through excited or hydrogen-like states, other vibrations, Auger capture and light, so a real one can be far larger. The carrier is taken to be in its band, though many oxides trap holes by themselves. A host's atom between the sites, with an empty site beside it, has sometimes just swung aside by about 1 Å, with its bonds whole. A small v is a vacancy.", "notes_with_values_in_HSE06_unless_they_name_another_method": ["Some of these results are doubtful; see the notes after them."], "band_gap_eV": {"HSE06": 9.44, "DD-r²SCAN": 12.76, "HISS": 10.6, "r²SCAN": 8.03}, "level_above_valence_band_eV": {"HSE06": 8.47, "DD-r²SCAN": 10.85, "HISS": 9.45, "r²SCAN": 7.31}, "distance_between_the_minima_u½Å": {"HSE06": 2.45, "DD-r²SCAN": 2.19, "HISS": 2.47, "r²SCAN": 2.08}, "longest_move_of_an_atom_Å": {"HSE06": 0.31, "DD-r²SCAN": 0.21, "HISS": 0.32, "r²SCAN": 0.19}, "part_of_each_relaxation_energy_from_ions_beyond_the_cell_eV": 0.56, "states": [{"charge": 0, "net_spin_μB": 1, "structure_in_HSE06": "One F lies between the sites, with 1 La at 2.35 Å, 4 Ca at 2.40 to 3.05 Å and 7 F at 2.42 to 2.89 Å. One La lies on an 8-fold site of Ca, with 8 F at 2.35 to 2.49 Å. A 4-fold site of F is empty, 1.85 Å from the F and 2.23 Å from the La. Those two atoms are 2.35 Å apart. Only an atom's twelve nearest neighbours are counted, and others may be as near as the last.", "relaxation_energy_eV": {"HSE06": 1.3, "DD-r²SCAN": 1.31, "HISS": 1.34, "r²SCAN": 1.2}, "phonon_energy_meV": {"HSE06": 31, "DD-r²SCAN": 36, "HISS": 32, "r²SCAN": 35}, "Huang_Rhys_factor": {"HSE06": 33.0, "DD-r²SCAN": 30.0, "HISS": 34.0, "r²SCAN": 28.0}}, {"charge": -1, "net_spin_μB": 0, "structure_in_HSE06": "One F lies between the sites, with 1 La at 2.40 Å, 7 F at 2.49 to 2.66 Å and 4 Ca at 2.51 to 2.78 Å. One La lies on an 8-fold site of Ca, with 8 F at 2.40 to 2.63 Å. A 4-fold site of F is empty, 2.16 Å from the F and 2.17 Å from the La. Those two atoms are 2.40 Å apart. Only an atom's twelve nearest neighbours are counted, and others may be as near as the last.", "relaxation_energy_eV": {"HSE06": 1.24, "DD-r²SCAN": 1.3, "HISS": 1.3, "r²SCAN": 1.14}, "phonon_energy_meV": {"HSE06": 32, "DD-r²SCAN": 36, "HISS": 33, "r²SCAN": 35}, "Huang_Rhys_factor": {"HSE06": 30.0, "DD-r²SCAN": 30.0, "HISS": 32.0, "r²SCAN": 26.0}}], "electron_capture": {"reaction": "La_Ca(0) + e⁻ → La_Ca(-1)", "centre": "neutral", "energy_released_eV": {"HSE06": 0.97, "DD-r²SCAN": 1.92, "HISS": 1.14, "r²SCAN": 0.73}, "barrier_on_the_curves_eV": {"HSE06": 0.02, "DD-r²SCAN": 0.08, "HISS": 0.01, "r²SCAN": 0.04}, "Marcus's_barrier_eV": {"HSE06": 0.02, "DD-r²SCAN": 0.07, "HISS": 0.01, "r²SCAN": 0.04}, "emitted_light_eV": {"DD-r²SCAN": 0.61}, "absorbed_light_that_frees_the_carrier_eV": {"HSE06": 2.27, "DD-r²SCAN": 3.23, "HISS": 2.48, "r²SCAN": 1.93}, "doubts_on_the_cross_section": "A value over 7.8e-14 cm² passes what s-wave scattering allows at 300 K, so it only shows that the capture is very fast.", "direct_multiphonon_cross_section_at_300_K_cm²": {"HSE06": 5.7e-14, "DD-r²SCAN": 1.3e-14, "HISS": 8.6e-14, "r²SCAN": 1.7e-14}, "its_range_among_the_hybrids_in_decades": 0.8, "in_HSE06": {"coupling_eV_per_u½Å": 0.11, "coupling_taken_at": "La_Ca(-1)", "Sommerfeld_factor_at_300_K": 1.0, "coefficient_at_300_K_cm³_per_s": 9e-07, "cross_section_cm²": {"150 K": 8.3e-14, "450 K": 4.5e-14}, "its_activation_energy_near_300_K_eV": -0.01}}, "hole_capture": {"reaction": "La_Ca(-1) + h⁺ → La_Ca(0)", "centre": "attractive", "energy_released_eV": {"HSE06": 8.47, "DD-r²SCAN": 10.85, "HISS": 9.45, "r²SCAN": 7.31}, "barrier_on_the_curves_eV": {"HSE06": "over 2.5", "DD-r²SCAN": "over 2.5", "HISS": "over 2.5", "r²SCAN": "over 2.5"}, "Marcus's_barrier_eV": {"HSE06": "over 2.5", "DD-r²SCAN": "over 2.5", "HISS": "over 2.5", "r²SCAN": "over 2.5"}, "emitted_light_eV": {"HSE06": 7.18, "DD-r²SCAN": 9.53, "HISS": 8.12, "r²SCAN": 6.1}, "its_width_at_0_K_eV": {"HSE06": 0.56, "DD-r²SCAN": 0.58, "HISS": 0.57, "r²SCAN": 0.56}, "absorbed_light_that_frees_the_carrier_eV": {"DD-r²SCAN": 12.15}, "doubts_on_the_cross_section": "In HSE06 the capture releases over three times its relaxation energy, where one vibration gives far too little, and other routes usually take over. An attractive centre often captures much faster through its hydrogen-like states.", "direct_multiphonon_cross_section_at_300_K_cm²": {"HSE06": "under 1e-24", "DD-r²SCAN": "under 1e-24", "HISS": "under 1e-24", "r²SCAN": "under 1e-24"}, "in_HSE06": {"coupling_eV_per_u½Å": 0.075, "coupling_taken_at": "La_Ca(0)", "Sommerfeld_factor_at_300_K": 31.0}}, "agreement_between_methods": {"the_level_lies": {"in the gap's upper half": "HSE06, DD-r²SCAN, HISS and r²SCAN"}, "the_lower_barrier_on_the_curves_is": {"the electron's": "HSE06, DD-r²SCAN, HISS and r²SCAN"}, "the_electron's_capture_is": {"not inverted": "HSE06, HISS and r²SCAN", "inverted": "DD-r²SCAN"}, "the_hole's_capture_is": {"inverted": "HSE06, DD-r²SCAN, HISS and r²SCAN"}, "range_of_λ_among_the_hybrids_as_percent_of_its_mean": 4}, "atoms_in_HSE06": {"orbital_that_takes_the_carrier": "By Löwdin's projections at x = 0.5 and one k-point, which can make like atoms differ, it has 41% on La1 (mostly d), 20% on Ca3 (mostly s), 12% on Ca1 (mostly s) and 12% on Ca2 (mostly s), and 1% on the half of the atoms that is furthest from the defect.", "bonds_and_near_distances_that_change_most_Å_from_0_to_-1": ["F1–Ca6 3.051 → 2.780", "F1–Ca5 3.048 → 2.788", "F1–Ca4 2.979 → 2.783", "F9–La1 2.494 → 2.627", "Ca1–F1 2.400 → 2.515", "Ca2–F1 2.400 → 2.513"], "columns": "atom | place at x = 0, in Å from the defect's middle | move to x = 1, in Å | moments at x = 0 and 1, in μB | Bader charges likewise", "nearest_atoms": ["F1 | -0.27 1.13 -0.27 | -0.20 0.14 -0.20 | 0.04 0.00 | -0.86 -0.85", "La1 | -0.52 -1.19 -0.52 | 0.02 0.05 0.03 | 0.31 0.00 | 1.87 1.33", "Ca1 | -0.57 1.47 2.09 | 0.06 -0.06 -0.05 | 0.12 0.00 | 1.68 1.61", "Ca2 | 2.09 1.47 -0.57 | -0.05 -0.06 0.06 | 0.12 0.00 | 1.68 1.61", "Ca3 | 2.19 -1.33 2.19 | -0.06 0.08 -0.06 | 0.20 0.00 | 1.62 1.57", "F2 | 0.89 2.92 0.89 | -0.03 0.01 -0.03 | 0.00 0.00 | -0.85 -0.86", "F3 | 0.88 -0.01 -2.11 | -0.01 0.01 -0.02 | 0.01 0.00 | -0.84 -0.85", "F4 | -2.11 -0.01 0.88 | -0.03 0.02 0.00 | 0.01 0.00 | -0.84 -0.85", "F5 | -2.00 0.05 -2.01 | -0.05 -0.01 -0.03 | 0.00 0.00 | -0.84 -0.85", "F6 | 0.81 -2.74 0.81 | -0.03 -0.07 -0.02 | 0.03 0.00 | -0.87 -0.87", "F7 | -1.93 -2.68 0.81 | -0.01 0.01 0.00 | 0.00 0.00 | -0.85 -0.85", "F8 | 0.81 -2.69 -1.93 | 0.00 0.01 -0.01 | 0.00 0.00 | -0.85 -0.85", "F9 | -1.94 -2.67 -1.94 | -0.03 -0.06 -0.04 | 0.01 0.00 | -0.85 -0.86", "F10 | 0.82 2.83 -1.99 | 0.02 0.02 -0.01 | 0.00 0.00 | -0.85 -0.85", "F11 | 3.46 0.07 0.80 | 0.15 -0.01 0.00 | 0.03 0.00 | -0.88 -0.88", "F12 | 0.80 0.07 3.47 | 0.00 -0.01 0.15 | 0.03 0.00 | -0.88 -0.88", "Ca4 | -0.56 4.09 -0.55 | -0.01 -0.04 -0.01 | 0.00 0.00 | 1.72 1.72", "Ca5 | -3.29 1.45 -0.56 | 0.04 0.01 -0.01 | 0.00 0.00 | 1.72 1.71", "Ca6 | -0.56 1.45 -3.29 | -0.01 0.01 0.05 | 0.00 0.00 | 1.72 1.71"]}, "curves_in_HSE06": {"columns": "x | Q in u½Å | the cell's energy in eV above its own minimum, of La_Ca(0) | of La_Ca(-1). Brackets mark a point that the curve leaves out, as one charge's electrons are changing their state there or before it, and a dash one that wasn't obtained.", "points": ["-2.32 | -5.68 | (2.353) | –", "-1.49 | -3.65 | 1.319 | (2.658)", "-0.94 | -2.30 | 0.580 | (1.979)", "-0.44 | -1.08 | 0.134 | 1.276", "0.00 | 0.00 | 0.000 | 0.676", "0.25 | 0.61 | 0.045 | 0.395", "0.50 | 1.22 | 0.180 | 0.181", "0.75 | 1.84 | 0.409 | 0.046", "1.00 | 2.45 | 0.733 | 0.000", "1.44 | 3.52 | 1.531 | 0.148", "1.88 | 4.60 | 2.638 | 0.608", "2.32 | 5.68 | 4.074 | 1.409", "2.78 | 6.80 | 5.910 | 2.612"]}, "host_crystal": {"primitive_cell_Å": ["2.7193 -2.7193 0.0000", "-2.7193 0.0000 -2.7193", "2.7193 2.7193 0.0000"], "supercell_matrix": [[-4, -3, -1], [-2, 2, 1], [-2, -3, -4]], "nearest_image_Å": 12.8, "means_over_directions_in_r²SCAN": {"optical_permittivity": 2.19, "static_permittivity": 7.24, "mean_longitudinal_optical_phonon_meV": 59}, "masses_of_one_band_and_valley_in_HSE06": {"electron": {"density_of_states": 0.55, "harmonic_mean": 0.55}, "hole": {"density_of_states": 3.4, "harmonic_mean": 1.9}}}, "notes_on_the_results": {"notes_with_values_in_HSE06_unless_they_name_another_method": ["This La_Ca(0) lies 0.31 eV above the lowest that was found at that charge, and so is metastable. The level between the two charges' lowest states is at 8.78 eV from the valence band's edge.", "At the other charge's structure La_Ca(-1) has a lower electronic state than the one whose values are given: by 0.06 eV in HISS (net spin 0 μB)."]}, "run_times": ["HSE06 relaxation and search for lower electronic states in our DFT code, 4 runs (120 atoms): 19 to 41 s each on one H100.", "HSE06 in our DFT code: both charges' relaxations, the points of both curves, and the searches for lower electronic states (120 atoms): 156 s on one H100.", "HSE06 relaxation of the perfect supercell, and band edges in the primitive cell, in our DFT code (120 atoms): 10 s on one H100.", "HSE06 electron–phonon couplings with the band edges in our DFT code (120 atoms): 161 s on one H100.", "DD-r²SCAN in our DFT code: both charges' relaxations, the points of both curves, and the searches for lower electronic states (120 atoms): 371 s on one H100.", "DD-r²SCAN relaxation of the perfect supercell, and band edges in the primitive cell, in our DFT code (120 atoms): 18 s on one H100.", "HISS in our DFT code: both charges' relaxations, the points of both curves, and the searches for lower electronic states (120 atoms): 196 s on one H100.", "HISS relaxation of the perfect supercell, and band edges in the primitive cell, in our DFT code (120 atoms): 21 s on one H100.", "r²SCAN in our DFT code: both charges' relaxations, the points of both curves, and the searches for lower electronic states (120 atoms): 1,086 s on 32 vCPUs (AMD EPYC 9755).", "r²SCAN relaxation of the perfect supercell, and band edges in the primitive cell, in our DFT code (120 atoms): 43 s on 32 vCPUs (Intel Xeon)."]}